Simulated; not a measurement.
{"formula": "Bi2NbO5F", "space_group": "Pca2_1", "property": "electric field gradients and quadrupole couplings", "method": {"name": "r²SCAN", "program": "dft", "known_error": "In our tests on 74 crystals, 83 quadrupole couplings of various elements lay typically 10% from the measured ones, and within 25% four times in five, though small ones can be far off."}, "notes": ["The gradients are for atoms at rest. Vzz is the tensor's principal value of largest size. A coupling is the size of eQVzz/h, for the isotope's tabulated quadrupole moment Q (Stone, IAEA, INDC(NDS)-0833, 2021, and for Bi arXiv:2503.19488). A site's number counts its element's sites in the structure's order. The gradients are calculated with harder PAW data than usual, which can change the gradients at elements other than Bi by about a tenth.", "Spin–orbit coupling is left out, which can move the gradients at and beside Bi. In our tests it moved some heavy elements' by next to nothing, and Bi's in Bi₂Se₃ by over half.", "The remaining notes are on the crystal's structure and ground state.", "With spin–orbit coupling a gap in r²SCAN is usually too narrow, so it needn't be nearer the real one than the gap without."], "caution": "Some of these results are doubtful; see the notes after them.", "structure": {"cell": {"a": 5.422, "b": 16.678, "c": 5.421}, "sites": [["Bi", "4a", 0.0035, 0.0757, 0], ["Bi", "4a", 0.0241, 0.5769, 0.463], ["Nb", "4a", 0.0099, 0.7495, 0.0049], ["O", "4a", 0.0726, 0.6399, 0.0295], ["O", "4a", 0.2129, 0.7818, 0.3066], ["O", "4a", 0.219, 0.2495, 0.2388], ["O", "4a", 0.2397, 0.5005, 0.733], ["O", "4a", 0.2486, 0.9963, 0.7582], ["F", "4a", 0.0476, 0.1205, 0.5166]], "relaxed_in": "r²SCAN", "starting_structure": "a calculated one from the Alexandria database"}, "values": {"sites": {"Bi1": {"Vzz_1e21_V_per_m2": -26.1, "asymmetry": 0.17, "Vzz_axis": "at 43° to its shortest bond (to O)", "isotope": "209Bi", "quadrupole_coupling_size_MHz": 266, "highest_NQR_line_MHz": 44.2}, "Bi2": {"Vzz_1e21_V_per_m2": -39.8, "asymmetry": 0.43, "Vzz_axis": "at 21° to its shortest bond (to O)", "isotope": "209Bi", "quadrupole_coupling_size_MHz": 406, "highest_NQR_line_MHz": 66.6}, "Nb": {"Vzz_1e21_V_per_m2": 9.01, "asymmetry": 0.33, "isotope": "93Nb", "quadrupole_coupling_size_MHz": 69.7, "highest_NQR_line_MHz": 11.5}, "O1": {"Vzz_1e21_V_per_m2": -2.25, "asymmetry": 0.7, "isotope": "17O", "quadrupole_coupling_size_MHz": 1.39, "highest_NQR_line_MHz": 0.388}, "O2": {"Vzz_1e21_V_per_m2": 2.09, "asymmetry": 0.87, "isotope": "17O", "quadrupole_coupling_size_MHz": 1.29, "highest_NQR_line_MHz": 0.349}, "O3": {"Vzz_1e21_V_per_m2": -1.9, "asymmetry": 0.5, "isotope": "17O", "quadrupole_coupling_size_MHz": 1.18, "highest_NQR_line_MHz": 0.338}, "O4": {"Vzz_1e21_V_per_m2": -3.13, "asymmetry": 0.76, "isotope": "17O", "quadrupole_coupling_size_MHz": 1.94, "highest_NQR_line_MHz": 0.533}, "O5": {"Vzz_1e21_V_per_m2": 1.02, "asymmetry": 0.88, "isotope": "17O", "quadrupole_coupling_size_MHz": 0.633, "highest_NQR_line_MHz": 0.171}, "F": {"Vzz_1e21_V_per_m2": 1.87, "asymmetry": 0.43}}}, "ground_state": {"method": "r²SCAN", "program": "dft", "energy_above_hull_meV_per_atom": 0, "magnetic_order": "none"}, "notes_on_the_results": {"notes": ["By Löwdin's projections, Bi1's p orbital along the axis of Vzz holds 0.57 electrons, and the two across it 0.48 each on average; Bi2's p orbital along the axis of Vzz holds 0.61 electrons, and the two across it 0.50 each on average. These counts move charge from anions to cations, so they compare only between sites with like neighbours, and to about 0.03 electron. In our tests an imbalance of under 0.2 electron followed the gradient poorly.", "Where the asymmetry is near 1, Vzz's sign and axis say little.", "The remaining notes are on the crystal's structure and ground state.", "The ground state's band edges weren't searched for again with spin–orbit coupling, so its gap with that may be too wide.", "Without spin–orbit coupling, a wide gap in r²SCAN of an oxide of Bi is typically within about 10% of the measured edge of absorption."]}, "run_times": {"this_property": ["r²SCAN single point with electric field gradients (36 atoms, 100 k-points, 800 eV cutoff): 83 s on 16 vCPUs (AMD EPYC).", "r²SCAN single point (36 atoms, 100 k-points): 52 s on 16 vCPUs (AMD EPYC).", "Together these used 36 vCPU-minutes."]}}